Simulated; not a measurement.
{"formula": "Ca2GaRuO6", "space_group": "P2_1/c", "property": "lattice thermal conductivity", "of": {"temperature_K": 300}, "method": {"name": "the phonons' Boltzmann equation with three-phonon, four-phonon and isotope scattering but none by spins, and wave-like tunnelling between branches, on forces from r²SCAN", "program": "The DFT code, phono3py 4.13 and FourPhonon 1.3, with our own scripts for the force constants", "known_error": "In our test of r²SCAN near 300 K on 44 crystals that are bonded in three dimensions, it lay typically 13% above single crystals' measured values and 50% above polycrystals', and one in ten was off by a factor of 2. None of those was a metal or a magnet, or held hydrogen."}, "notes": ["The crystal is taken as perfectly ordered, and any mixing of its elements on one kind of site, as in a solid solution, would usually lower the conductivity, and greatly if their masses differ widely.", "The conductivity is a mean over directions, for the perfect lattice as it is at 0 K, whether or not that survives to this temperature.", "The force constants were fitted to the forces in 36 randomly displaced supercells, with Born charges found by perturbation theory with PBEsol+U, on the crystal as relaxed in that, with a U of 3.5 eV on Ru.", "The strongest bonds set the cubic forces' share, which says little of a loosely held atom.", "The carriers' medians are weighted by the heat that each mode carries, and that of the free path needn't be the product of the other two. These medians follow whichever modes still carry the heat, so more scattering can raise them.", "Branches are counted from the lowest at each wavevector.", "The phonons' mesh has 315 wavevectors, and a listed mode's share of the heat is that of all its equivalent wavevectors together. The modes nearest Γ also stand for the longer waves that the mesh misses, so their shares, and those of the lowest frequencies, depend on the mesh.", "Tunnelling between branches is in the conductivity, and is left out of the shares of the heat and of the medians.", "An element's sites are numbered in the order in which the structure lists them.", "The heat capacity and the diffusivity too are the vibrations' alone.", "Wavevectors q are in the reciprocal axes of the conventional cell.", "The remaining notes are on the crystal's structure and ground state.", "r²SCAN can choose the wrong magnetic order, or give one to a crystal that really has none."], "caution": "The crystal's structure or ground state is in some doubt; see the notes after the results.", "structure": {"cell": {"a": 5.35, "b": 5.465, "c": 9.299, "beta": 125.12}, "sites": [["Ca", "4e", 0.2605, 0.0502, 0.7491], ["Ga", "2a", 0, 0, 0], ["Ru", "2d", 0.5, 0, 0.5], ["O", "4e", 0.1662, 0.0219, 0.2511], ["O", "4e", 0.2498, 0.7047, 0.0436], ["O", "4e", 0.3425, 0.2083, 0.0447]], "relaxed_in": "r²SCAN", "starting_structure": "a calculated one from the Alexandria database"}, "values": {"conductivity_W_per_m_K": 6.9, "conductivity_by_axis_W_per_m_K": {"a": 6.7, "b": 6.5, "c": 7.3}, "principal_conductivities_W_per_m_K": [6.5, 6.7, 7.6], "isotopically_pure_conductivity_W_per_m_K": 7.0, "conductivity_in_100_nm_grains_W_per_m_K": 5.0, "conductivity_by_axis_within_one_100_nm_grain_W_per_m_K": {"a": 4.8, "b": 4.8, "c": 5.2}, "frequency_below_which_heat_is_carried_in_100_nm_grains_cm-1": {"50%": 102, "90%": 233}, "percent_of_heat_by_the_lowest_three_branches_in_100_nm_grains": 62, "lattice_thermal_diffusivity_mm2_per_s": 2.4, "isochoric_heat_capacity_MJ_per_m3_K": 2.92, "heat_carriers": {"median_free_path_nm": 31, "median_speed_km_per_s": 3.8, "median_lifetime_ps": 7.3, "percent_of_heat_capacity_that_carries_half_the_heat": 0.74}, "frequency_below_which_heat_is_carried_cm-1": {"50%": 89, "90%": 207}, "percent_of_heat_by_frequency_cm-1": {"0 to 50": 18, "50 to 100": 44, "100 to 150": 19, "150 to 200": 8, "200 to 250": 6, "250 to 300": 2, "over 300": 4}, "percent_of_heat_by_branch": {"1": 19, "2": 25, "3": 28, "4": 4, "5": 3, "6": 1, "7 to 60": 20}, "modes_that_carry_the_most_heat": [{"branch": 3, "at": "q = (1/9, 0, −1/45)", "equivalent_wavevectors": 2, "frequency_cm-1": 59, "speed_km_per_s": 7.3, "lifetime_ps": 26, "percent_of_heat": 4.3}, {"branch": 3, "at": "q = (1/9, 0, −2/9)", "equivalent_wavevectors": 2, "frequency_cm-1": 64, "speed_km_per_s": 7.3, "lifetime_ps": 23, "percent_of_heat": 4.0}, {"branch": 3, "at": "q = (0, 1/7, 1/5)", "equivalent_wavevectors": 4, "frequency_cm-1": 96, "speed_km_per_s": 7.4, "lifetime_ps": 11, "percent_of_heat": 3.6}, {"branch": 3, "at": "q = (0, 1/7, 0)", "equivalent_wavevectors": 2, "frequency_cm-1": 64, "speed_km_per_s": 7.1, "lifetime_ps": 14, "percent_of_heat": 2.6}, {"branch": 3, "at": "q = (1/9, 1/7, −2/9)", "equivalent_wavevectors": 4, "frequency_cm-1": 92, "speed_km_per_s": 7.1, "lifetime_ps": 8.1, "percent_of_heat": 2.4}, {"branch": 3, "at": "q = (1/9, 1/7, −1/45)", "equivalent_wavevectors": 4, "frequency_cm-1": 88, "speed_km_per_s": 7.1, "lifetime_ps": 7.5, "percent_of_heat": 2.2}, {"branch": 3, "at": "q = (0, 0, 1/5)", "equivalent_wavevectors": 2, "frequency_cm-1": 67, "speed_km_per_s": 7.5, "lifetime_ps": 12, "percent_of_heat": 2.1}, {"branch": 2, "at": "q = (0, 1/7, 0)", "equivalent_wavevectors": 2, "frequency_cm-1": 38, "speed_km_per_s": 4.4, "lifetime_ps": 29, "percent_of_heat": 2.1}], "heat_capacity_weighted_anharmonic_linewidth_percent_of_frequency": 2.0, "cubic_forces_at_classical_thermal_displacements_percent_of_harmonic": 15, "four_phonon_percent_of_heat_carrying_phonons_scattering": 6, "tunnelling_percent_of_conductivity": 9}, "ground_state": {"method": "r²SCAN", "program": "dft", "energy_above_hull_meV_per_atom": 0, "magnetic_order": "antiferromagnetic"}, "notes_on_the_results": {"notes": ["The direction of the lowest principal value lies along b.", "The forces are those of the antiferromagnetic state that was calculated, at 0 K. Its spins then have less symmetry than the crystal, so the fit averages the force constants over their domains, and misses the harmonic forces by 0.3%. Heat that the spins carry is left out, and so is their scattering of phonons. That scattering would lower the lattice's part, above all where the spins are disordered. In our test at 300 K, MnF₂, MnO and MnTe, and NiO and Fe₂O₃ with a U, came out at 0.7 to 1.4 times their measured conductivities, but Cr₂O₃ at 3.4 times.", "The conductivity would be 6% higher without four-phonon scattering, and unchanged in the relaxation-time approximation.", "Our own correction for the longest sound waves, which phono3py's mesh samples poorly, gives 15% of the conductivity.", "The grains' walls are taken to scatter every phonon. The conductivity in grains includes 0.65 W/(m K) of tunnelling, which was calculated again with the walls' scattering added to the modes' widths. The values by axis within one grain include tunnelling.", "Tunnelling isn't calculated again for the mean values without four-phonon scattering and with one isotope of each element, but is held at 0.64 W/(m K).", "By the fitted force constants, the lowest optical mode at Γ is 121 cm⁻¹, with 33% of its kinetic energy on Ru, 25% on Ca, 23% on O (12% on O2 and 10% on O3) and 20% on Ga; and the lowest mode of the waves that double the cell, at q = (0, 0, 1/2), is 85 cm⁻¹, moving the atoms mostly along a, with 30% of its kinetic energy on Ru, 25% on O, 22% on Ca and 22% on Ga. A mode can be low because its atoms are heavy, so these shares needn't show which atom is held most loosely.", "A separate calculation of its harmonic spectrum, by frozen waves, found no imaginary mode at its own wavevectors.", "The remaining notes are on the crystal's structure and ground state.", "Without a U, the gap in r²SCAN of a compound with moments on an open d shell can be several times too narrow.", "The ground state leaves out spin–orbit coupling, which is strong on Ru, and can change or remove the moments, and with them the order and any gap."]}, "run_times": {"this_property": ["Drawing of randomly displaced supercells: 4 s on 4 vCPUs (AMD EPYC).", "r²SCAN single point, 40 runs (spin-polarised): from 35 s (160 atoms, 4 k-points) to 6.1 min (200 atoms, 12 k-points) on 16 vCPUs (AMD EPYC), summing to 64 min.", "PBEsol+U single point, 2 runs (40 atoms, spin-polarised): 13 s (24 k-points) and 34 s (96 k-points) on 16 vCPUs (AMD EPYC).", "PBEsol+U relaxation (40 atoms, 24 k-points, spin-polarised, 5 steps): 20 s on 16 vCPUs (AMD EPYC).", "PBEsol+U single point with band energies, 2 runs (40 atoms, 96 k-points, spin-polarised): 51 s (bands at 15 k-points) and 87 s (bands at 68 k-points) on 16 vCPUs (AMD EPYC).", "PBEsol+U DFPT permittivity and Born charges with their ground state (40 atoms, 48 k-points, further k-points of its own for the field's response, spin-polarised): 5.2 min on 16 vCPUs (AMD EPYC).", "phono3py and FourPhonon, phonon Boltzmann transport with three-phonon scattering and randomly sampled four-phonon processes, after a fit of force constants to given forces (20 atoms, 315 three-phonon q-points): 7.5 min on 16 vCPUs (AMD EPYC).", "Together these used 21 vCPU-hours."]}}